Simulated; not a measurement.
{"formula": "Ca4MnTa3N8", "space_group": "R-3m", "property": "orbital make-up of the electronic states", "method": {"name": "r²SCAN, with Löwdin's projections of the states", "program": "our DFT code", "known_error": "In our tests on 61 crystals, our DFT code and VASP agreed within 0.05 eV on a centre and 1 point on a share nine times in ten, but another choice of orbitals often changes a share by 10 to 60% of itself, and typically moves a centre by 0.1 eV, or by 0.3 for an early metal's d and 0.7 for a metal's p."}, "notes": ["Our DFT code projects the states on free atoms' orbitals, made orthogonal by Löwdin's method, and our own script averages over energy, so counts and shares are approximate.", "A shell's centre is the mean energy of the middle 80% of its filled states, over all its element's atoms, and its marks are the means around their 10% and 90% points. Its count includes its share of the bonds, so a formally empty shell has one too.", "What a shell has below the lowest energy that is counted, as in the 2s bands of N, O and F, is left out, so its count can be short.", "Energies are from the Fermi level, and states are counted down to −12 eV. A shell may have gaps between its marks, so its centre is a mean and needn't be a level. Weight in a distant band can pull a mark far out, and the centre too.", "Densities of states are of both spins, and are converged to about 5%, except beside narrow peaks and in dips. Those at the Fermi level are averaged over about 0.1 eV, so beside a steep edge they take in its tail.", "The rest of the states lies in shells that aren't named, such as most elements' outer s, or in no orbital, as between the atoms. Most metals' empty p shells aren't projected on, so their neighbours' counts and shares take in part of that weight.", "The empty d shell of Ca is projected on for the shares, and not for the counts.", "The d shell of Ca is wide enough to take in part of the neighbours' states, so its weight at the Fermi level can be too high.", "These states are calculated without spin–orbit coupling, which would split Ta 5d.", "The remaining notes are on the crystal's structure and ground state.", "r²SCAN can give a metal moments that are too large, or that the real one lacks, and can choose the wrong order."], "caution": "The crystal's structure or ground state is in some doubt; see the notes after the results.", "values": {"filled_shells": {"Mn 3d": {"electrons_per_atom": 5.2, "centre_eV": -3.09, "lower_mark_eV": -5.1, "upper_mark_eV": -0.6}, "Ta 5d": {"electrons_per_atom": 2.8, "centre_eV": -4.91, "lower_mark_eV": -6.5, "upper_mark_eV": -1.6}, "N 2p": {"electrons_per_atom": 4.4, "centre_eV": -4.2, "lower_mark_eV": -6.1, "upper_mark_eV": -2.4}}, "states_at_the_fermi_level_per_eV_per_atom": 0.25, "mean_states_per_eV_per_atom_in_ranges_from_the_fermi_level": {"−1.5 to 0 eV": 0.12, "−0.3 to 0 eV": 0.27, "0 to 0.3 eV": 0.22, "0 to 1.5 eV": 0.26}, "shares_at_the_fermi_level_percent": {"Ta 5d": 31, "N 2p": 31, "Mn 3d": 19, "Ca 3d": 15, "the rest": 5}, "states_at_the_fermi_level_per_eV_per_atom_of_its_element": {"Ca 3d": 0.15, "Mn 3d": 0.77, "Ta 5d": 0.41, "N 2p": 0.15}}, "structure": {"cell": {"a": 6.384, "c": 16.479}, "sites": [["Ca", "3a", 0, 0, 0], ["Ca", "9e", 0.5, 0, 0], ["Mn", "3b", 0, 0, 0.5], ["Ta", "9d", 0.5, 0, 0.5], ["N", "6c", 0, 0, 0.2376], ["N", "18h", 0.1589, 0.8411, 0.097]], "relaxed_in": "r²SCAN", "starting_structure": "a calculated one from the Alexandria database"}, "ground_state": {"method": "r²SCAN", "program": "our DFT code", "energy_above_hull_meV_per_atom": 40, "magnetic_order": "ferromagnetic"}, "notes_on_the_results": {"notes": ["Within 1.5 eV of the Fermi level the density of states, per eV and atom and averaged over about 0.1 eV, is highest (0.35) at +1.25 eV. Unaveraged, it is under 0.002, as in a gap or a very light band, from about −1.63 to −1.03 eV.", "The remaining notes are on the crystal's structure and ground state.", "Without a U, r²SCAN may turn an insulating nitride with moments into a metal: in our tests HSE06 opened a gap of over 0.3 eV in 12 of 40 such metals."]}, "run_times": {"this_property": ["Our DFT code, r²SCAN single point with density of states, 2 runs (16 atoms, 7×7×7 k-mesh, 13×13×13 k-mesh for the density of states, spin-polarised): 2.1 to 2.4 min each on 16 vCPUs (AMD EPYC).", "Of these, the runs added for the analysis of the shells (methods run: r²SCAN) used 39 vCPU-minutes.", "Of these, the runs added for the analysis of the Fermi level (methods run: r²SCAN) used 33 vCPU-minutes.", "A calculation may also rest on runs that weren't added for it."]}}